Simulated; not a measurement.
{"formula": "CaAgSeF", "space_group": "P4/nmm", "property": "infrared spectrum", "method": {"name": "r²SCAN, from the harmonic vibrations at Γ and the Born charges", "program": "dft", "known_error": "In our tests of r²SCAN on 200 measured infrared and Raman lines of 41 crystals, half of the frequencies were within 1.6% and nine in ten within 7%, soft ones worst, but no intensity was compared with a measurement."}, "notes": ["By symmetry, the optical modes are 2A1g + 2B1g + 4Eg, seen in Raman spectra alone; and 3A2u + 3Eu, seen in infrared spectra alone.", "Only a few kinds of bond are examined in naming a mode's motion, so it may also stretch others.", "The lines are at their harmonic, transverse frequencies. Stability away from Γ wasn't calculated. Intensities are areas, averaged over directions and for a mole of the formula as it's written. A relative one has the largest as 100, and is null where symmetry forbids the line. Brackets give the direction of the field that is absorbed. Only the main shares of the kinetic energy are given.", "The remaining notes are on the crystal's structure and ground state.", "r²SCAN puts Cu's and Ag's filled d levels too high, so such a compound's gap is typically 0.6 to 1.1 eV too narrow, and can close."], "caution": "Some of these results are doubtful; see the notes after them.", "values": {"infrared_active_lines": 6, "strongest_line_cm-1": 237, "its_intensity_km_per_mol": 489, "total_intensity_km_per_mol": 1332, "highest_polar_longitudinal_frequency_cm-1": 412, "lines": [{"frequency_cm-1": 39, "symmetry": "Eu (⊥ c)", "relative_intensity": 6, "raman_active": false, "kinetic_energy": "Ag 56%, Se 19%, Ca 17%"}, {"frequency_cm-1": 58, "symmetry": "B1g", "relative_intensity": null, "raman_active": true, "kinetic_energy": "Ag 100%"}, {"frequency_cm-1": 94, "symmetry": "Eg", "relative_intensity": null, "raman_active": true, "kinetic_energy": "Se 83%"}, {"frequency_cm-1": 105, "symmetry": "Eu (⊥ c)", "relative_intensity": 44, "raman_active": false, "kinetic_energy": "Se 49%, Ca 35%, F 15%"}, {"frequency_cm-1": 115, "symmetry": "A2u (∥ c)", "relative_intensity": 3, "raman_active": false, "kinetic_energy": "Ca 53%, Ag 31%, F 16%"}, {"frequency_cm-1": 141, "symmetry": "Eg", "relative_intensity": null, "raman_active": true, "kinetic_energy": "Ag 88%"}, {"frequency_cm-1": 148, "symmetry": "A2u (∥ c)", "relative_intensity": 38, "raman_active": false, "kinetic_energy": "Se 60%, Ag 23%"}, {"frequency_cm-1": 163, "symmetry": "A1g", "relative_intensity": null, "raman_active": true, "kinetic_energy": "Se 94%"}, {"frequency_cm-1": 165, "symmetry": "Eg", "relative_intensity": null, "raman_active": true, "kinetic_energy": "Ca 91%"}, {"frequency_cm-1": 237, "symmetry": "B1g", "relative_intensity": null, "raman_active": true, "kinetic_energy": "F 100%", "motion": "stretches Ca–F"}, {"frequency_cm-1": 237, "symmetry": "Eu (⊥ c)", "relative_intensity": 100, "raman_active": false, "kinetic_energy": "F 68%, Ca 32%", "motion": "stretches Ca–F"}, {"frequency_cm-1": 241, "symmetry": "A1g", "relative_intensity": null, "raman_active": true, "kinetic_energy": "Ca 94%"}, {"frequency_cm-1": 307, "symmetry": "Eg", "relative_intensity": null, "raman_active": true, "kinetic_energy": "F 97%", "motion": "stretches Ca–F"}, {"frequency_cm-1": 310, "symmetry": "A2u (∥ c)", "relative_intensity": 82, "raman_active": false, "kinetic_energy": "F 75%, Ca 16%", "motion": "stretches Ca–F"}]}, "structure": {"origin_choice": 2, "cell": {"a": 3.991, "c": 9.229}, "sites": [["Ag", "2a", 0.75, 0.25, 0], ["Ca", "2c", 0.25, 0.25, 0.3624], ["Se", "2c", 0.25, 0.25, 0.7899], ["F", "2b", 0.75, 0.25, 0.5]], "relaxed_in": "r²SCAN", "starting_structure": "a calculated one, made by putting other elements into a structure from the Materials Project or the Crystallography Open Database and relaxing it with the learned potential PET-OMat"}, "ground_state": {"method": "r²SCAN", "program": "dft", "energy_above_hull_meV_per_atom": 21, "magnetic_order": "none"}, "notes_on_the_results": {"notes": ["The second strongest line, at 310 cm⁻¹, is 82% as strong as the strongest, so a small error could make them change places.", "The Born charges, as means over directions and each element's atoms, are 0.97 for Ag, 2.91 for Ca, −2.13 for Se and −1.75 for F. A line's dipole needn't follow from the mean Born charges, since their principal values run from −2.44 to −1.51 for Se and from −2.45 to −1.39 for F."]}, "run_times": {"this_property": ["r²SCAN DFPT Γ-point phonons, permittivity and Born charges with their ground state (8 atoms, 100 k-points, further k-points of its own for the field's response): 29 s on 16 vCPUs (AMD EPYC).", "r²SCAN DFPT Γ-point phonons with their ground state (8 atoms, 384 k-points): 36 s on 16 vCPUs (AMD EPYC).", "Together these used 17 vCPU-minutes."]}}